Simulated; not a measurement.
{"formula": "Mn4Ni15Zn", "space_group": "P4/mmm", "property": "orbital make-up of the electronic states", "method": {"name": "r²SCAN, with Löwdin's projections of the states", "program": "our DFT code", "known_error": "In our tests on 61 crystals, our DFT code and VASP agreed within 0.05 eV on a centre and 1 point on a share nine times in ten, but another choice of orbitals often changes a share by 10 to 60% of itself, and typically moves a centre by 0.1 eV, or by 0.3 for an early metal's d and 0.7 for a metal's p."}, "notes": ["Our DFT code projects the states on free atoms' orbitals, made orthogonal by Löwdin's method, and our own script averages over energy, so counts and shares are approximate.", "A shell's centre is the mean energy of the middle 80% of its filled states, over all its element's atoms, and its marks are the means around their 10% and 90% points. Its count includes its share of the bonds, so a formally empty shell has one too.", "In our tests against measurement (in arXiv:1505.05245 and arXiv:2007.11150), r²SCAN put the d states of Zn and Cd 1.6 to 3.2 eV too high.", "Energies are from the Fermi level, and states are counted down to −12 eV, or −17 for Zn 3d. A shell may have gaps between its marks, so its centre is a mean and needn't be a level. Weight in a distant band can pull a mark far out, and the centre too.", "Densities of states are of both spins, and are converged to about 5%, except beside narrow peaks and in dips. Those at the Fermi level are averaged over about 0.1 eV, so beside a steep edge they take in its tail.", "The rest of the states lies in shells that aren't named, such as most elements' outer s, or in no orbital, as between the atoms. Most metals' empty p shells aren't projected on, so their neighbours' counts and shares take in part of that weight.", "The remaining notes are on the crystal's structure and ground state.", "r²SCAN can give a metal moments that are too large, or that the real one lacks, and can choose the wrong order."], "values": {"filled_shells": {"Mn 3d": {"electrons_per_atom": 5.7, "centre_eV": -2.5, "lower_mark_eV": -4.5, "upper_mark_eV": -0.7}, "Ni 3d": {"electrons_per_atom": 8.8, "centre_eV": -2.05, "lower_mark_eV": -3.9, "upper_mark_eV": -0.7}, "Zn 3d": {"electrons_per_atom": 10.0, "centre_eV": -7.25, "lower_mark_eV": -7.4, "upper_mark_eV": -6.5}}, "states_at_the_fermi_level_per_eV_per_atom": 0.51, "mean_states_per_eV_per_atom_in_ranges_from_the_fermi_level": {"−1.5 to 0 eV": 1.98, "−0.3 to 0 eV": 0.67, "0 to 0.3 eV": 0.47, "0 to 1.5 eV": 0.39}, "shares_at_the_fermi_level_percent": {"Ni 3d": 71, "Mn 3d": 9, "the rest": 20}, "states_at_the_fermi_level_per_eV_per_atom_of_its_element": {"Mn 3d": 0.22, "Ni 3d": 0.48, "Zn 3d": 0.024}}, "structure": {"cell": {"a": 3.545, "c": 17.709}, "sites": [["Mn", "2g", 0, 0, 0.1989], ["Mn", "2g", 0, 0, 0.3998], ["Ni", "1c", 0.5, 0.5, 0], ["Ni", "2e", 0, 0.5, 0.5], ["Ni", "2h", 0.5, 0.5, 0.199], ["Ni", "2h", 0.5, 0.5, 0.3995], ["Ni", "4i", 0, 0.5, 0.0991], ["Ni", "4i", 0, 0.5, 0.2993], ["Zn", "1a", 0, 0, 0]], "relaxed_in": "r²SCAN", "starting_structure": "a calculated one from the Alexandria database"}, "ground_state": {"method": "r²SCAN", "program": "our DFT code", "energy_above_hull_meV_per_atom": 5, "magnetic_order": "ferromagnetic"}, "notes_on_the_results": {"notes": ["Within 1.5 eV of the Fermi level the density of states, per eV and atom and averaged over about 0.1 eV, is highest (2.92) at −0.80 eV. Within 1.5 eV of the Fermi level it is lowest (0.16) at +1.00 eV."]}, "run_times": {"this_property": ["Our DFT code, r²SCAN single point with density of states (20 atoms, 300 k-points, 1,444-point k-mesh for the density of states, spin-polarised): 4.2 min on 16 vCPUs (Intel Xeon)."]}}